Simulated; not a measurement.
{"formula": "PdAuIn", "space_group": "I4mm", "property": "relaxed structure and formation energy", "method": {"name": "r²SCAN", "program": "dft", "known_error": "On alloys and other crystals with few anions or none in our tests, it missed measured formation enthalpies by 0.05 eV per atom and volumes by 1.5% on average. Its competing phases and elements may have used any of our builds. Put on one zero, their energies agreed within 0.13 meV per atom in nine of ten, but about one magnetic run in fifty ended in another state."}, "notes": ["A learned potential took the relaxation's first steps, and DFT finished it. No distortion of lower symmetry was looked for, except any that an order of spins or orbitals brings, so the crystal may be unstable against one.", "The values with spin–orbit coupling rest on a further run, with no atom moved. All the others leave it out.", "The hull is built from a list of measured and predicted phases of these elements, in the same method. Most of those were relaxed by a learned potential and then loosely by DFT, which in a few left the potential's cell as it was.", "In our tests the cohesive energies of 22 transition metals missed by 0.4 eV per atom on average, and a compound carries its elements' errors in proportion.", "The states at the Fermi level are averaged over about 0.1 eV.", "The formation energy is relative to fcc Pd (ferromagnetic in r²SCAN, unlike the real metal; the moments lower that metal by about 10 meV per Pd atom), fcc Au and tetragonal In.", "Our list of phases has no other structure of this formula, so none was compared."], "structure": {"cell": {"a": 3.452, "c": 8.884}, "sites": [["Pd", "2a", 0, 0, 0], ["Au", "2a", 0, 0, 0.3272], ["In", "2a", 0, 0, 0.6553]], "relaxed_in": "r²SCAN", "before_relaxation": {"source": "a calculated one from the Alexandria database", "space_group": "I4mm", "cell": {"a": 3.489, "c": 8.95}, "sites": [["Pd", "2a", 0, 0, 0], ["Au", "2a", 0, 0, 0.328], ["In", "2a", 0, 0, 0.6566]]}}, "values": {"formation_energy_eV_per_atom": -0.357, "energy_above_hull_meV_per_atom": 55, "cohesive_energy_eV_per_atom": 3.66, "band_gap_eV": 0.0, "states_at_fermi_level_per_eV_per_atom": 0.33, "unenhanced_sommerfeld_coefficient_mJ_per_K2_per_mol_of_atoms": 0.78, "density_g_per_cm3": 13.12, "volume_Å3_per_atom": 17.64, "magnetic_order": "none", "formation_energy_with_spin_orbit_eV_per_atom": -0.357, "band_gap_with_spin_orbit_eV": 0.0, "states_at_fermi_level_with_spin_orbit_per_eV_per_atom": 0.34, "dimensions_of_bonding": 3, "is_polar": true, "nearest_neighbours_Å": {"Pd–In": 2.8, "Au–In": 2.88}, "neighbours": {"Pd": "5 In (4 at 2.80 and 1 at 3.06 Å) and 5 Au (4 at 2.88 and 1 at 2.91 Å)", "Au": "5 In (4 at 2.88 and 1 at 2.91 Å) and 5 Pd (4 at 2.88 and 1 at 2.91 Å)", "In": "5 Pd (4 at 2.80 and 1 at 3.06 Å) and 5 Au (4 at 2.88 and 1 at 2.91 Å)"}, "shortest_distances_of_other_pairs_Å": {"Pd–Pd": 3.45, "Au–Au": 3.45, "In–In": 3.45}, "lowest_mixture_of_other_formulas": [{"formula": "Pd2AuIn", "space_group": "P4/mmm", "share_of_atoms": 0.667, "formation_energy_eV_per_atom": -0.478, "structure_is_from": "OQMD"}, {"formula": "AuIn", "space_group": "Cmcm", "share_of_atoms": 0.333, "formation_energy_eV_per_atom": -0.28, "structure_is_from": "our own calculations"}], "energy_above_that_mixture_meV_per_atom": 55}, "notes_on_the_results": {"notes": ["No lower state came from starting with parallel spins."]}, "run_times": {"relaxation_and_ground_state": ["The learned potential PET-MAD, first guess at the structure, which DFT may not use (3 atoms): 10 s on 4 vCPUs (AMD EPYC).", "r²SCAN single point, 4 runs (3 atoms): from 5 s (576 k-points, light settings) to 8 s (576 k-points, spin-polarised, light settings) on 4 vCPUs (AMD EPYC), summing to 27 s.", "r²SCAN relaxation (3 atoms, 864 k-points, 6 steps): 13 s on 4 vCPUs (AMD EPYC).", "r²SCAN relaxation (3 atoms, 4,000 k-points, 6 steps): 12 s on 16 vCPUs (AMD EPYC).", "r²SCAN single point with band energies (3 atoms, 864 k-points, bands at 348 k-points): 14 s on 4 vCPUs (AMD EPYC).", "r²SCAN single point with density of states (3 atoms, 3,087 k-points): 16 s on 4 vCPUs (AMD EPYC).", "r²SCAN+SOC single point with density of states (3 atoms, 3,087 k-points): 16 s on 16 vCPUs (AMD EPYC).", "Together these used 13 vCPU-minutes."]}}